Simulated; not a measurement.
{"formula": "MgTi2O5", "space_group": "Cmcm", "property": "an insulator's quasiparticle gap, with spin–orbit coupling", "method": {"name": "G₀W₀ with spin–orbit coupling, starting from the crystal as relaxed in r²SCAN", "program": "dft", "run_in": "G₀W₀ from r²SCAN", "as_run": ["G₀W₀ from r²SCAN, by the DFT code, on the structure that r²SCAN relaxed in the DFT code, with the screening's full dependence on frequency and without phonons."], "in_general": "One step of many-body perturbation theory corrects the band edges, usually r²SCAN's. With elements beyond Ni, each then moves as spin–orbit coupling moves it in r²SCAN. Excitons and phonons are left out. On 23 heavy-atom crystals it missed measured gaps by 0.2 eV on average and 0.9 at worst, mostly too wide. Beyond those, CsF's was 0.8 too narrow. Those tests extrapolated the basis, where this calculation takes the DFT code's correction for it, and their errors needn't hold where compact d or f levels form a band edge. The DFT code calculates the quasiparticle levels, and r²SCAN's with and without the coupling. Our own scripts extrapolate the first in k-points, apply the DFT code's correction for the incomplete basis, interpolate them onto the crystal's denser bands, and add the coupling's effect.", "caveats": ["No parameter was fitted to measurement, but r²SCAN is G₀W₀'s usual start here because it came nearest to measured gaps in tests, which may have included this crystal.", "Real samples have Mg and Ti partly exchanged. This is the fully ordered structure."]}, "notes": ["G₀W₀ from r²SCAN, by the DFT code, on the structure that r²SCAN relaxed in the DFT code, with the screening's full dependence on frequency and without phonons."], "caution": "Some of these results are doubtful; see the notes after them.", "structure": {"cell": {"a": 3.728, "b": 9.724, "c": 10.015}, "sites": [["Mg", "4c", 0, 0.196, 0.25], ["Ti", "8f", 0, 0.1328, 0.5672], ["O", "4c", 0, 0.7833, 0.25], ["O", "8f", 0, 0.0465, 0.113], ["O", "8f", 0, 0.3137, 0.0623]], "relaxed_in": "r²SCAN", "starting_structure": "a calculated one from the Materials Project"}, "values": {"band_gap_by_G₀W₀_in_eV": 4.72, "least_direct_gap_by_G₀W₀_in_eV": 4.77, "excess_of_the_least_direct_gap_over_the_band_gap_by_G₀W₀_in_eV": 0.05}, "notes_on_the_results": {"notes": ["Band gap by G₀W₀: 4.72 eV, indirect, from Γ to the zone-boundary point k = (0, 1, 0). The least direct gap is 4.77 eV, at Γ. Other k-points, in another valley or along a flat band, lie so near an edge in energy that whether the gap is direct is too close to tell. Taken at face value, the conduction band is 0.05 eV higher at Γ than at the zone-boundary point k = (0, 1, 0). Here k is in the reciprocal axes of the conventional cell. No atom is heavy enough for spin–orbit coupling to matter, so it wasn't calculated.", "In r²SCAN, G₀W₀'s two edge states lie 3.26 eV apart. With bare exact exchange in place of r²SCAN's exchange and correlation they would lie 15.8 eV apart, so screening takes back 11.1 eV. The quasiparticles' weights Z are 0.75 at the top and 0.74 at the bottom.", "Convergence: 24 k-points, with the screening and the empty bands cut off at 100 eV, give an unconverged 4.76 eV between the final edge states. Extrapolating the mesh, from 12 and 24 points, changes that by −0.01 eV. The DFT code's own correction for the incomplete basis, taken from two further runs on that finer mesh, one without it and one with it and with the program's own choice of bands and screening cutoff, changes those states' separation by −0.03 eV. The numerical error is about ±0.25 eV, mostly from the basis. That error's share from the basis isn't measured for this crystal, but is taken as 40% of the correction, and at least 0.25 eV.", "The compact d levels of Ti converge very slowly with the basis in GW, so where they form a band edge, the gap rests on the DFT code's correction for that basis, and may be off by a few tenths of an eV. But its accuracy isn't established for Ti, where the error may be larger."], "on_the_method": {"caveats": ["The compact d levels of Ti converge very slowly with the basis in GW, so where they form a band edge, the gap rests on the DFT code's correction for that basis, and may be off by a few tenths of an eV. But its accuracy isn't established for Ti, where the error may be larger.", "The numerical error is about ±0.25 eV, mostly from the basis. That error's share from the basis isn't measured for this crystal, but is taken as 40% of the correction, and at least 0.25 eV."], "uncertainty_of_the_calculation": {"band gap": "0.25 eV"}}}, "run_times": {"this_calculation": ["G₀W₀@r²SCAN quasiparticle energies with their ground state, 2 runs (16 atoms, 476 bands, 100 eV screening cutoff): 3.1 min (12 k-points) and 11 min (24 k-points) on 4 vCPUs (Intel Xeon).", "G₀W₀@r²SCAN quasiparticle energies without the basis correction, with their ground state (16 atoms, 24 k-points, 476 bands, 100 eV screening cutoff): 47 s on 4 vCPUs (Intel Xeon).", "G₀W₀@r²SCAN quasiparticle energies with the basis correction, with their ground state (16 atoms, 24 k-points, 350 bands, 101 eV screening cutoff): 47 s on 4 vCPUs (Intel Xeon).", "r²SCAN single point with band energies (16 atoms, 48 k-points, bands at 9 k-points): 11 s on 4 vCPUs (AMD EPYC).", "Together these used 62 vCPU-minutes."]}}